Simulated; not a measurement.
{"formula": "LaAu3In4", "space_group": "P4/mmm", "property": "optical response and colour of a metal", "method": {"name": "r²SCAN", "program": "dft", "known_error": "In our tests on 21 metals, its reflectance near 633 nm missed the measured one by 4 percentage points in the median, but by 19 to 28 in copper, TiN and AuAl₂, and in an earlier test by 38 in VN."}, "notes": ["The spectrum is that of independent particles, without local fields or spin–orbit coupling. The free electrons' damping isn't calculated, but taken as 0.1 eV. The transitions between bands are smeared by 0.1 eV, and their lifetimes, which would smooth peaks and dips, are left out.", "A reflectance is a flat surface's at normal incidence, and the colour is that of its mirror reflection in daylight. They and ε are means over polarisations. The film is free-standing and has that mean ε, and the sunlight is AM1.5G. The sphere is far smaller than the wavelength, and a value for a range is a mean over photon energy.", "r²SCAN puts the filled d bands of Au too high, so any transitions from them begin too low, in a true metal by some tenths of an eV. r²SCAN misplaces the f levels of La, so the transitions from or to them are unreliable.", "The lowest plasmon is taken as the first energy at which ε₁ rises through zero with an ε₂ under 2, or under 5 if that zero is sharp. The strongest peak of energy loss can lie far higher. Over 8 eV ε₁ often grazes zero, so the plasmon can be many eV wide, and another zero could have counted. Its energy hasn't been tested against measurement."], "structure": {"cell": {"a": 4.527, "c": 9.305}, "sites": [["La", "1a", 0, 0, 0], ["Au", "1b", 0, 0, 0.5], ["Au", "2h", 0.5, 0.5, 0.1437], ["In", "4i", 0, 0.5, 0.3191]], "relaxed_in": "r²SCAN", "starting_structure": "a calculated one from the Alexandria database"}, "values": {"unscreened_plasma_energy_of_free_electrons_eV": 5.44, "least_unscreened_plasma_energy_over_polarisations_eV": 3.83, "polarisation_of_plasmon_and_onset": "across c", "lowest_plasmon_eV": 11.06, "interband_onset_eV": null, "reflectance_percent": {"450 nm": 62, "550 nm": 59, "633 nm": 60, "650 nm": 60}, "permittivity_at_633_nm": {"ε1": -4.8, "ε2": 23}, "interband_ε2": {"0.5 eV": 76, "0.75 eV": 35, "1 eV": 24, "1.25 eV": 19, "1.5 eV": 19, "2 eV": 22, "3 eV": 14, "5 eV": 4.8}, "plasmonic_quality_−ε1/ε2_at_633_nm": 0.21, "colour_CIELAB": {"L*": 82, "a*": 1, "b*": -2, "C*": 2}, "sunlight_absorbed_by_an_opaque_piece_percent": 34, "daylight_through_a_10_nm_film_percent": 20, "width_of_hyperbolic_range_eV": 0.0, "absorption_of_a_small_sphere_in_water_um2_per_um3": {"400 to 700 nm": 14, "700 to 1350 nm": 5.7}, "mean_interband_ε2_from_800_to_2500_nm": 30}, "ground_state": {"method": "r²SCAN", "program": "dft", "energy_above_hull_meV_per_atom": 2, "magnetic_order": "none"}, "notes_on_the_results": {"notes": ["The free electrons' plasma energy is 5.44 eV (6.1 across c and 3.8 along c). The plasmon is given for light polarised across c, where the crystal conducts best. With the transitions between bands, the lowest plasmon lies at 11.06 eV, where that polarisation's ε₁ rises through zero and ε₂, with the free electrons' part, is 1.1.", "Up to 8 eV, the mean ε₂ of the transitions between bands has a local peak of 24 at 1.8 eV. For light polarised across c, the ε₂ of the transitions between bands is already over 1 at 0.3 eV, the lowest energy that is looked at, so no onset is given. A clear window, in which it stays under 1 just above the plasmon, is looked for only where the plasmon lies under 5 eV.", "At 633 nm, depending on the polarisation, it reflects 59% across c and 62% along c, a contrast of 3 points.", "The absorption of a small sphere of it in water has no strong, clear peak between 0.5 and 5 eV, but rises to 109 μm² per μm³ by 5 eV. The sphere's plasmon needs ε₁ near −3.5 and a small ε₂.", "From 1.58 eV to 1.66 eV, ε₁ is negative for one polarisation and positive for another. But to count as hyperbolic it has to be larger in size than ε₂ in both, and no such range is 0.05 eV wide. Within that stretch it comes nearest at 1.61 eV, where ε is −1.2 + 19i across c and 0.29 + 29i along c."]}, "run_times": {"this_property": ["r²SCAN single point with independent-particle optics (8 atoms, 294 k-points, 66 empty bands, k·p interpolation between the k-points): 21 min on 4 vCPUs (AMD EPYC)."]}}